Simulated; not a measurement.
{"material": "amorphous Zr₅₄Cu₂₈Al₁₈", "nominal_atomic_percent": {"Al": 18.0, "Cu": 28.0, "Zr": 54.0}, "how_its_cells_were_made": "The learned potential PET-MAD-S 1.6 cooled 6 melts of about 100 atoms (starting temperature 2100 to 2300 K) at 24 to 26 K/ps, with its pressure corrected to DFT's, to 45% of their starting temperature, and then to 300 K in a few ps. VASP, in r²SCAN at one k-point, without spin, then relaxed each glass's atoms and volume at 0 K. So fast a quench leaves more disorder than a real glass has, and the composition may really crystallise or unmix.", "cells": 6, "density": {"method": "The volume that VASP's r²SCAN gave after the learned potential's quench.", "known_error": "Against 31 measured amorphous metals it was 3% high on average, and its root-mean-square error in a change was 9%.", "g_per_cm3": 6.39}, "resistivity": {"method": "Calculated by the Kubo–Greenwood formula, in r²SCAN without spin, by our plane-wave PAW DFT code, at 500 eV on a shifted 3×3×3 mesh. The formula's delta function is broadened to a half-width of 0.1 eV at 1/e of its height. The cells' conductivities are averaged over the axes and then over the cells. The structure is VASP's relaxed one, with no thermal motion, so the temperature enters only by the Fermi function. Spin–orbit coupling, localisation beyond the cell, and a real sample's impurities, voids and surfaces are left out.", "known_error": "It narrowly missed our bar on 93 measured amorphous metals with under 40% of Mn, Fe and Co. It was about 10% low on average, and the root-mean-square error of the logarithm was 26% (32% among films), against 53% for one constant. By a split made afterwards, the 71 that are based on transition metals give 21% against 28%, with 83% of clearly different pairs in the right order, where our bar is 85%. All ten that measure over 300 µΩ cm came out at 0.4 to 0.7 of that. Only one of the 93 held nitrogen, and none was a boride or phosphide of an early transition metal.", "numerical_tests": "In tests on other cells, a 4×4×4 mesh moved seven resistivities by −2 to +7%. In PBEsol, 200 atoms moved three glasses' by about 1%, and raised a better conductor's by 19%. Our own sum on VASP's matrix elements agreed within 3% in three cells, in r²SCAN and PBEsol.", "cautions": ["Some of these results are doubtful; see the notes after them."], "at_300_k_microohm_cm": 177.0, "its_standard_error_over_the_cells": 2.0, "by_cell_microohm_cm": {"1": 185.0, "2": 172.0, "3": 175.0, "4": 175.0, "5": 180.0, "6": 176.0}, "at_other_broadenings_microohm_cm": {"0.05 eV": 185.0, "0.2 eV": 172.0, "0.4 eV": 168.0}, "notes_on_the_results": {"cautions": ["In cells 1, 4 and 5, the program found no broadening at which the conductivity is level at 300 K.", "Among the checked alloys that were calculated at 100 to 200 µΩ cm, one constant did as well as this method (22%), so a small difference from another such alloy may not be real."]}}, "thermal_conductivity": {"method": "The electrons' part is from the same Kubo–Greenwood sums, in r²SCAN without spin, by our plane-wave PAW DFT code. The vibrations' part is by the harmonic theory of Allen and Feldman, in r²SCAN without spin, by our plane-wave PAW DFT code. That relaxed the atoms of cells 1 and 2 again, and found the force constants by perturbation theory, at 500 eV and Γ with the levels smeared by 0.2 eV. They were interpolated to 4×4×4 wavevectors, and the theory's delta function was given a standard deviation of 0.5 to 0.51 meV. The structure is frozen at every temperature. Anharmonicity and the long free paths of sound waves are left out.", "known_error": "It failed our check on 17 totals from laboratories, with a root-mean-square error of the logarithm of 44%, against 42% for a guess from one resistivity for all. Without one paper's three Fe–Sn films, whose values are indirect, those are 27 and 39%. By a split made afterwards, the seven non-magnetic ones, all bulk glasses of Zr or Pd, give 9 and 15%, but are too few to judge by. The electrons' part has the resistivity's error. In five non-magnetic glasses the vibrations' part was 0.4 to 0.8 of what the measured total leaves after the Wiedemann–Franz law. Only room temperature was compared.", "total_at_300_k_w_per_m_k": 4.67, "electrons_part_at_300_k_w_per_m_k": 4.14, "their_lorenz_number_v2_per_k2": 2.45e-08, "vibrations_part_at_300_k_w_per_m_k": 0.53, "total_by_temperature_w_per_m_k": {"100 K": 1.82, "150 K": 2.56, "200 K": 3.27, "250 K": 3.97, "300 K": 4.67, "400 K": 6.07, "500 K": 7.47, "600 K": 8.87}}, "thermopower": {"method": "The same Kubo–Greenwood sums, in r²SCAN without spin, by our plane-wave PAW DFT code.", "known_error": "It isn't converged in the mesh or the broadening, and halving or doubling that flipped its sign in about a third of 270 alloys. In three papers' nine glasses, eight of them based on Ca or Ga, its sign was right, and its root-mean-square error was 4 µV/K, against 6 for guessing zero. It didn't follow their changes with composition.", "at_300_k_microvolt_per_k": 1.1, "its_standard_error_over_the_cells": 1.0, "at_other_broadenings_microvolt_per_k": {"0.05 eV": 1.6, "0.2 eV": 1.3}}, "density_of_states": {"method": "Our sums over the same levels, in r²SCAN without spin, by our plane-wave PAW DFT code, each broadened by exp(−x²/s²) with s = 0.15 eV, and counting both spins.", "known_error": "It wasn't checked against measurements. A measured Sommerfeld coefficient is larger than the bare one, by the electrons' coupling to vibrations and spins.", "at_the_fermi_level_per_ev_and_atom": 0.82, "bare_sommerfeld_coefficient_mj_per_k2_and_mole_of_atoms": 1.9, "by_depth_below_the_fermi_level_per_ev_and_atom": {"0.5 eV": 0.93, "1 eV": 0.94, "1.5 eV": 0.79, "2 eV": 0.64, "2.5 eV": 0.62, "3 eV": 1.27, "3.5 eV": 2.23, "4 eV": 1.95, "4.5 eV": 0.6, "5 eV": 0.27, "5.5 eV": 0.2, "6 eV": 0.18, "6.5 eV": 0.15, "7 eV": 0.12, "7.5 eV": 0.1, "8 eV": 0.07}}, "thermodynamics": {"method": "Our harmonic sums over the modes of cells 1 and 2, in r²SCAN without spin, by our plane-wave PAW DFT code, at constant volume and with no part for electrons or spins.", "known_error": "They weren't checked against measurements. They leave out anharmonicity, expansion, the glass transition and the configurational entropy.", "heat_capacity_j_per_g_k": {"100 K": 0.225, "150 K": 0.279, "200 K": 0.305, "250 K": 0.319, "300 K": 0.327, "400 K": 0.335, "500 K": 0.339, "600 K": 0.342}, "vibrational_entropy_at_300_k_j_per_k_and_mole_of_atoms": 35.0, "zero_point_energy_mev_per_atom": 30.2}, "run_times": ["r²SCAN ground state and Kubo–Greenwood sums in our DFT code, 6 runs (100 atoms): 286 to 424 s each on 16 vCPUs (AMD EPYC, Intel Xeon).", "r²SCAN relaxation, perturbation theory and Allen–Feldman sums in our DFT code, 2 runs (100 atoms): 3,016 to 3,357 s each on 16 vCPUs (AMD EPYC)."]}